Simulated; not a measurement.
{"formula": "C18H14N2O3", "space_group": "P-1", "property": "Bader charges", "method": {"name": "r²SCAN+rVV10, with Bader's analysis of the density", "program": "our DFT code", "known_error": "In our tests on over 100 crystals, our DFT code's and VASP's mean charges of an element differed by 0.01 e in the median, and by about 0.3 e at most, in perchlorates, where our DFT code's match a calculation with all the electrons."}, "notes": ["Sites are numbered by element in the order of the structure's list, and are given only where an element's atoms differ by 0.05 e or more.", "A Bader charge is not an oxidation state: in a salt it's usually smaller, and in an alloy it also counts how the atoms share the space.", "Our own script averages the atoms' charges, and gives any maximum of the density on a bond between two like atoms of a non-metal or metalloid to those atoms.", "The remaining notes are on the crystal's structure and ground state.", "In a crystal of molecules, the gap in r²SCAN+rVV10 was typically 35 to 45% narrower than by G₀W₀ in our tests."], "values": {"mean_charges_e": {"C": 0.21, "H": 0.1, "O": -1.22, "N": -0.82}, "charges_of_unlike_sites_e": {"C1": -0.05, "C2": -0.04, "C3": 1.48, "C4": -0.03, "C5": 0.0, "C6": 0.52, "C7": -0.03, "C8": -0.03, "C9": -0.03, "C10": 0.69, "C11": 0.04, "C12": 0.43, "C13": 0.02, "C14": -0.02, "C15": -0.03, "C16": 0.99, "C17": -0.01, "C18": -0.01, "H1": 0.05, "H2": 0.05, "H3": 0.14, "H4": 0.03, "H5": 0.49, "H6": 0.07, "H7": 0.12, "H8": 0.07, "H9": 0.06, "H10": 0.09, "H11": 0.02, "H12": 0.1, "H13": 0.05, "H14": 0.1, "N1": -0.86, "N2": -0.78}, "mean_basin_volumes_Å3": {"C": 9.5, "H": 6.1, "O": 16.5, "N": 13.8}}, "structure": {"cell": {"a": 7.612, "b": 8.491, "c": 10.831, "alpha": 103.88, "beta": 94.31, "gamma": 94.51}, "sites": [["C", "2i", -0.0011, 0.4708, 0.2643], ["C", "2i", 0.0393, 0.6349, 0.3242], ["C", "2i", 0.0598, 0.1763, 0.2444], ["C", "2i", 0.0883, 0.3533, 0.3066], ["C", "2i", 0.1684, 0.686, 0.4278], ["C", "2i", 0.1872, 0.3666, 0.9857], ["C", "2i", 0.2094, 0.8631, 0.4923], ["C", "2i", 0.2187, 0.404, 0.4097], ["C", "2i", 0.2576, 0.5678, 0.4694], ["C", "2i", 0.2644, 0.091, 0.9672], ["C", "2i", 0.2972, 0.2657, 0.0247], ["C", "2i", 0.3365, 0.603, 0.1182], ["C", "2i", 0.3434, 0.7717, 0.1586], ["C", "2i", 0.4011, 0.2335, 0.6972], ["C", "2i", 0.4109, 0.4011, 0.7382], ["C", "2i", 0.4475, 0.3349, 0.1183], ["C", "2i", 0.4578, 0.5124, 0.1668], ["C", "2i", 0.4765, 0.8534, 0.2506], ["H", "2i", 0.0278, 0.2733, 0.7101], ["H", "2i", 0.0996, 0.5651, 0.8175], ["H", "2i", 0.075, 0.3218, 0.9153], ["H", "2i", 0.1215, 0.9001, 0.5675], ["H", "2i", 0.1957, 0.8059, 0.8375], ["H", "2i", 0.1917, 0.9388, 0.4246], ["H", "2i", 0.243, 0.8366, 0.1215], ["H", "2i", 0.2895, 0.3121, 0.4407], ["H", "2i", 0.2982, 0.169, 0.6239], ["H", "2i", 0.318, 0.4696, 0.6979], ["H", "2i", 0.3452, 0.8879, 0.5372], ["H", "2i", 0.3635, 0.0124, 0.9876], ["H", "2i", 0.3597, 0.6062, 0.5491], ["H", "2i", 0.4819, 0.985, 0.2818], ["O", "2i", 0.1687, 0.0832, 0.2624], ["O", "2i", 0.2021, 0.5283, 0.0273], ["O", "2i", 0.4407, 0.7483, 0.8468], ["N", "2i", 0.0941, 0.8775, 0.8349], ["N", "2i", 0.1214, 0.0382, 0.8932]], "relaxed_in": "r²SCAN+rVV10", "starting_structure": "a measured one from the Crystallography Open Database"}, "ground_state": {"method": "r²SCAN+rVV10", "program": "our DFT code", "energy_above_hull_meV_per_atom": 240, "magnetic_order": "none"}, "run_times": {"this_property": ["Our DFT code, r²SCAN+rVV10 single point with Bader charges (74 atoms, 72 k-points): 67 s on 16 vCPUs (Intel Xeon)."]}}